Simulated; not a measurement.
{"formula": "EuLuSi4N7", "space_group": "P6_3mc", "property": "band gap", "method": {"name": "HSE06, without phonons or spin–orbit coupling", "program": "our DFT code", "known_error": "In our tests on three rock-salt chalcogenides of divalent europium, HSE06's gap was 1 to 1.5 eV narrower than the measured one, and we have no test on its other compounds."}, "notes": ["With divalent europium this gap depends on the code: VASP's is usually about 0.3 eV narrower than our DFT code's.", "HSE06 with spin–orbit coupling isn't set up here for magnets.", "The remaining notes are on the crystal's structure and ground state.", "r²SCAN can make the volume of a compound of divalent Eu 5% too small.", "r²SCAN puts europium's filled 4f states too high, so the real gap may be much wider than r²SCAN's.", "r²SCAN can choose the wrong magnetic order, or give one to a crystal that really has none."], "caution": "The crystal's structure or ground state is in some doubt; see the notes after the results.", "values": {"band_gap_eV": 2.7, "gap_type": "direct", "valence_top_at": "Γ", "conduction_bottom_at": "Γ", "least_direct_gap_eV": 2.7, "band_gap_with_spin_orbit_eV": null}, "structure": {"cell": {"a": 5.968, "c": 9.724}, "sites": [["Eu", "2b", "1/3", "2/3", 0], ["Lu", "2b", "1/3", "2/3", 0.3694], ["Si", "2a", 0, 0, 0.4442], ["Si", "6c", 0.1735, 0.8265, 0.6788], ["N", "2a", 0, 0, 0.2533], ["N", "6c", 0.1544, 0.8456, 0.5041], ["N", "6c", 0.4899, 0.5101, 0.732]], "relaxed_in": "r²SCAN", "starting_structure": "a guess, made by putting other elements into another crystal's structure, and relaxing or resizing it with learned potentials"}, "ground_state": {"method": "r²SCAN", "program": "our DFT code", "energy_above_hull_meV_per_atom": 0, "band_gap_eV": 0.91, "magnetic_order": "ferromagnetic", "kind_of_order_is_decided_in_this_method": false}, "notes_on_the_results": {"notes": ["Both edges belong to the majority spin.", "The remaining notes are on the crystal's structure and ground state.", "The magnetic order is undecided, since the lowest states are too close to rank with confidence.", "The gap depends on the order: in r²SCAN and on the same k-points, another state, with opposed spins and no net moment, has a gap that is 0.11 eV wider."]}, "run_times": {"this_property": ["Our DFT code, HSE06 single point with band energies (26 atoms, 48 k-points, bands at 4 k-points, spin-polarised): 3.2 min on 16 vCPUs (Intel Xeon)."]}}